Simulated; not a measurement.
{"formula": "SiP2", "space_group": "Pa-3", "property": "vacancy", "of": {"defect": "P vacancy", "charge": 0}, "method": {"name": "r²SCAN supercell, relaxed in a fixed cell", "program": "dft", "known_error": "In 25 pure metals the vacancy's energy was 0.3 eV from the measured one on average and up to 1.1 eV off; no alloy or metallic compound was checked, and of magnetic compounds only two oxides, whose O vacancies were 0.3 and 0.9 eV too high."}, "notes": ["It is in a supercell of 48 atoms that repeats every 9.9 Å.", "Its cell was run without spin, so no moment was looked for.", "In the compound the chemical potential of P is at most its element's, and wherever it is lower, the vacancy costs less by as much.", "The remaining notes are on the crystal's structure and ground state.", "A real form can lie above another if it is made at high pressure or temperature. DFT can also misrank two forms, as r²SCAN puts rutile above anatase, and hcp Co above bcc."], "caution": "The crystal's structure or ground state is in some doubt; see the notes after the results.", "structure": {"cell": {"a": 5.725}, "sites": [["Si", "4a", 0, 0, 0], ["P", "8c", 0.3914, 0.3914, 0.3914]], "relaxed_in": "r²SCAN", "starting_structure": "a measured one from the Crystallography Open Database"}, "values": {"formation_energy_with_its_atom_put_in_its_element_eV": 1.69, "the_same_with_no_atom_moved_eV": 2.47, "element_as": "black P (space group Cmce; measured enthalpies usually start from red P or else from white P, which lies higher)", "change_of_net_moment_muB": null}, "ground_state": {"method": "r²SCAN", "program": "dft", "energy_above_hull_meV_per_atom": 14, "magnetic_order": "none"}, "notes_on_the_results": {"notes": ["Relaxing moves the nearest atoms: 1 P by 0.24 Å inwards; 3 Si by 0.24 Å outwards.", "A learned potential (PET-OMat) gave DFT its first guess, and found no other low minimum by pushing the atoms around this vacancy.", "The remaining notes are on the crystal's structure and ground state.", "The crystal lies 14 meV per atom above another structure of this formula, one from the Materials Project in space group Pbam, whose strongest bonds, judged by their lengths, form layers."]}, "run_times": {"this_property": ["The learned potential PET-OMat, relaxations of a supercell with a vacancy (47 atoms, 1 defect position): 29 s on 16 vCPUs (AMD EPYC).", "r²SCAN relaxation in a fixed cell, 2 runs (3×3×3 k-mesh, 5 steps): 10 s (48 atoms) and 16 s (47 atoms) on 16 vCPUs.", "r²SCAN single point, 2 runs (12 atoms): 5 s (108 k-points) and 13 s (864 k-points) on 4 vCPUs (AMD EPYC).", "r²SCAN single point, 2 runs (47 atoms): 8 s (3×3×3 k-mesh) and 32 s (6×6×6 k-mesh) on 16 vCPUs (AMD EPYC).", "Together these used 27 vCPU-minutes.", "Its runs, timed or not, include those on the perfect crystal, but not any shared ones behind its element's energy."]}}